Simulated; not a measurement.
{"material": "amorphous Ta₀.₉Sn₀.₁O₂.₄₅ on GaN", "family": "amorphous insulators on GaN and silicon carbide", "design": {"channel": "GaN", "host": "Ta", "guest": "Sn", "share": 0.1, "nitrogen": 0}, "what": "band alignment of amorphous Ta₀.₉Sn₀.₁O₂.₄₅ on GaN(0001)", "method": "The line-up is the mean of 10 stacks in r²SCAN, and the insulator's edges are the median of 6 vibrating cells in dielectric-dependent PBE0. All were quenched with the learned potential PET-MAD. The channel's edges are HSE06's, with spin–orbit coupling. The code is our DFT code, but for the channel's lattice and spin–orbit shift and the permittivity, which are VASP's. The interfaces are abrupt, with no interlayer. A stack has a gap if r²SCAN gives it over 0.3 eV at its one k-point. The others are averaged in, and the barriers are unsound if they are the majority. The optical permittivity is from r²SCAN in VASP.", "check_against_measurements": {"summary": "Barriers for holes were compared with 18 photoemission values from three groups, mostly of simple oxides on GaN. A change of insulator within one group's values was 0.63 eV off, against 1.03 eV for predicting no change, but among the metal oxides alone it was hardly better than predicting no change. Barriers for electrons failed the same check (1.6 eV off, no better than no change), and oxynitrides, the interface's own dipole and the other properties are unchecked.", "properties": {"barrier for holes": {"bar": "missed, with an error in a change of 0.63 eV, where 0.5 was allowed and predicting no change gives 1.03", "least_change_taken_as_resolved": "0.65 eV"}}, "failed": {"barrier for electrons": "an error in a change of 1.63 eV, against a bar of 0.50 and 1.60 for predicting no change"}}, "known_limit": "Against 12 measured cases on GaN and SiC, ten of this method's conduction edges were within about 0.8 eV, as often high as low. MgO's was about 3 eV too low, and that of an oxide of Al and Ti 1.5 eV too high. So a change in the barrier for electrons between insulators was no better than predicting none.", "caveats": ["By our own rule, a cell is partly crystallised if its cations' strongest Bragg peak is over half a perfect crystal's. Glassy ones have 0.15 to 0.4 of it, and some lie between.", "The hybrid's gaps of these glasses can miss those of real films by about 2 eV either way. Silica's is 9.9 eV against a measured 8.9 (Afanas'ev and Stesmans, 2000), and MgO's barriers on GaN are 2.3 eV for holes and 0.1 for electrons, against a measured 1.2 and 2.8 (Supardan and colleagues, 2019)."], "against_photoemission": "This very pair wasn't compared. In the check's Ta₂O₅ on GaN, the insulator's conduction edge over the channel's valence edge is 0.78 eV above one group's measured value, and the barrier for holes is 0.44 eV above one group's measured value. This design may miss by another amount.", "percent_of_stacks_with_a_gap": 100.0, "channel_gap_ev": 3.154, "values": {"electron_barrier_ev": 1.244, "hole_barrier_ev": 1.259, "insulator_gap_ev": 5.657, "density_g_cm3": 6.741, "optical_permittivity": 3.828}, "standard_errors_of_sampling": {"electron_barrier_ev": 0.166, "hole_barrier_ev": 0.099, "insulator_gap_ev": 0.203, "density_g_cm3": 0.081, "optical_permittivity": 0.074}, "partly_crystallised_but_counted_with_the_rest": {"stacks": "0 of 10", "cells_of_the_glass": "0 of 6"}, "definitions": "The barrier for holes is the channel's valence edge less the insulator's, and that for electrons is the insulator's conduction edge less the channel's. By our own rule, the glass's valence edge passes over one filled level for every 20 anions, which in oxides usually puts it 0.2 to 0.7 eV under the highest, and with nitrogen can put it further. Its conduction edge passes over up to as many empty levels that are spread over fewer than ten atoms.", "run_times": ["r²SCAN and HSE06 on the channel's crystal in our DFT code (4 atoms): 11 s on 16 vCPUs (Intel Xeon).", "melt, quench and vibrations of the glass with PET-MAD, 6 runs (100 atoms): 911 to 2,819 s each on 4 vCPUs (AMD EPYC, Intel Xeon).", "r²SCAN relaxation of the glass in our DFT code, 6 runs (100 atoms): 251 to 577 s each on 16 vCPUs (Intel Xeon).", "levels of the glass in our DFT code, once with HSE06 and twice with dielectric-dependent PBE0, 6 runs (100 atoms): 369 to 763 s each on 16 vCPUs (Intel Xeon).", "melt and quench of the insulator on the channel with PET-MAD, 10 runs (284 atoms): 1,287 to 4,388 s each on 16 vCPUs (AMD EPYC).", "r²SCAN relaxation of the stack in our DFT code, 10 runs (374 atoms): 562 to 1,865 s each on 16 vCPUs (Intel Xeon)."]}